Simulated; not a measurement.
{"reaction": "Ti(NMe2)4(NHMe2) → Ti(NMe2)4 + HNMe2", "what": "Loss of NHMe2 from tetrakis(dimethylamido)(dimethylamine)titanium as a neutral molecule, in the gas", "ligands": {"NMe2": "dimethylamido", "NHMe2": "dimethylamine"}, "about": "Each species is calculated as one uncharged molecule in vacuum, in its lowest form found, whatever its form in a real solid, liquid or vapour. Molecules are chosen to fill series, and some have never been made.", "series": ["Loss of NHMe2 from M(NMe2)4(NHMe2) as a neutral molecule, in the gas", "Loss of L from Ti(NMe2)4L as a neutral molecule, in the gas", "Loss of NHMe2 from Ti(NHMe2)Z4 as a neutral molecule, in the gas"], "method": {"program": "The DFT code, in Gaussian basis sets, with all electrons and scalar relativity (X2C).", "structures": "Shapes, conformers and spins were searched with the learned potential OrbMol-v2. The lowest few of each spin were then relaxed in PBE0-D3(BJ), which also gave the harmonic vibrations. That used x2c-TZVPPall on C and H, and the energies' basis on other atoms.", "energies": "Single points on those structures, each with a search for lower electronic states, in x2c-TZVPPall (quadruple zeta from K on) with added diffuse functions, and with no counterpoise correction. Open shells are unrestricted, and so is a singlet where that lowers it. Each species has the spin that is lowest in ωB97M-V, which is the main method. ωB97M(2) is a double hybrid.", "CCSD(T)": "On restricted Hartree–Fock orbitals, in x2c-TZVPPall, plus MP2's change on going to x2c-QZVPPall with added diffuse functions. Hf to Hg instead have cc-pwCVTZ-PP and cc-pwCVQZ-PP, with core potentials. The valence is correlated, with any shells just under it, and the rest is frozen. It isn't extrapolated to a complete basis.", "thermal_terms": "An ideal gas at 1 bar, of rigid rotors with PBE0-D3(BJ)'s unscaled harmonic vibrations. The entropy of modes under about 100 cm⁻¹ is damped by Grimme's formula. Only one conformer counts, so entropies and free energies of floppy molecules are rough. All the methods share these terms, and the spin–orbit shift.", "charges_and_bond_orders": "Intrinsic charges and spin populations come from the DFT code's own form of intrinsic atomic orbitals, and bond orders are Wiberg–Mayer indices in similar orbitals.", "spin_orbit_coupling": "Only degenerate radicals' first-order lowering is counted, from their PBE0 orbitals, or for a free atom from the DFT code's built-in PBE atom."}, "check_against_measurements": "This reaction counts as unchecked, as the check had too few cases like it. On 25 measured binding enthalpies of neutral ligands (mostly CO on transition metals, and amines and ethers on group 13), ωB97M-V is off by a mean of 13 kJ/mol (12%), and misses the marks that were set beforehand.", "check_of_the_search": "Of 139 random reactions that were searched again, with 2.5 times the effort and other random starts, 0 of 263 species and 2 of 32 saddles came out over 4 kJ/mol lower. The largest fall in a barrier was 41 kJ/mol (13%). The reaction enthalpies moved by a mean of 0.1 kJ/mol (0.04%). That leaves out 1 whose repeat hadn't ended.", "products_less_reactants": {"enthalpy_at_298_K_kJ_per_mol": {"ωB97M-V": 21.9, "PBE0-D3(BJ)": 22.3, "r²SCAN-D4": 21.2, "ωB97M(2)": 21.1, "CCSD(T)": 23.3}, "agreement": "The 5 values agree on its sign. They span 2 kJ/mol, or 10% of ωB97M-V's.", "its_parts_kJ_per_mol": {"ωB97M-V electronic energy": 28.0, "spin–orbit shift": 0.0, "PBE0-D3(BJ) zero-point energy": -4.7, "heating to 298 K": -1.4}, "PBE0-D3(BJ)_entropy_at_298_K_J_per_mol_K": 155, "ωB97M-V_Gibbs_energy_at_1_bar_kJ_per_mol": {"298 K": -24, "500 K": -59, "700 K": -92}, "D3(BJ)_dispersion's_part_of_PBE0's_value_kJ_per_mol": 22.2}, "the_broken_bond_in_PBE0-D3(BJ)": {"ligand": "NHMe2", "binds": "not bonded to the centre", "distances_Å": {"Ti–N": 3.794}, "bond_order": 0.0, "ligand's_intrinsic_charge_e": -0.02, "ligand's_Bader_charge_e": -0.01, "electronic_energy_to_part_the_unrelaxed_fragments_kJ_per_mol": 32, "their_relaxation_afterwards_kJ_per_mol": {"the rest": -3, "the ligand": 0}}, "ceilings_on_the_rate": {"method": "A rough ceiling, as no path was searched: the equilibrium constant, times the rate at which the two products would rejoin if every collision of hard spheres 5 Å across did so, and at most kT/h. A barrier to rejoining, a change of spin or the need to line up makes the real rate lower, perhaps by powers of ten. It's the forward rate alone, in the high-pressure limit, so a small molecule at a reactor's pressure can be far slower, and a surface far faster. The rates aren't checked against measurements, and an error of 10 kJ/mol changes one 8-fold at 300 °C. The methods share their entropies, whose error can be tenfold too, and isn't in the spread.", "200 °C": "In every method it's at the cap that kT/h sets, 10^13.0 per s, so the energies don't limit it.", "300 °C": "In every method it's at the cap that kT/h sets, 10^13.1 per s, so the energies don't limit it.", "400 °C": "In every method it's at the cap that kT/h sets, 10^13.1 per s, so the energies don't limit it."}, "species": [{"species": "Ti(NMe2)4(NHMe2)", "name": "tetrakis(dimethylamido)(dimethylamine)titanium", "formula": "C10H31N5Ti", "spin": "singlet", "starts_relaxed": {"by the learned potential": 56, "by DFT, until clearly higher": 3}, "in_PBE0-D3(BJ)": {"bonds_to_the_centre": [{"ligand": "NMe2", "count": 2, "distances_Å": {"Ti–N": 1.889}, "bond_order": 1.0, "relaxed_force_constant_N_per_m": 307, "ligand's_intrinsic_charge_e": -0.31}, {"ligand": "NMe2", "count": 2, "distances_Å": {"Ti–N": 1.911}, "bond_order": 0.92, "relaxed_force_constant_N_per_m": 283, "ligand's_intrinsic_charge_e": -0.35}, {"ligand": "NHMe2", "count": 1, "binds": "not bonded to the centre", "distances_Å": {"Ti–N": 3.794}, "bond_order": 0.0, "ligand's_intrinsic_charge_e": -0.02}], "angles_degrees": {"N–Ti–N": [106, 108, 109, 113]}, "centre's_charge_e": {"intrinsic": 1.33, "Bader": 2.12}, "dipole_moment_D": 0.72, "highest_filled_level_eV": -5.77, "orbital_gap_eV": 5.28, "zero_point_energy_kJ_per_mol": 1103.1, "entropy_at_298_K_J_per_mol_K": 723, "strongest_harmonic_infrared_bands_[cm⁻¹,km/mol]": [[991, 568], [2945, 170], [2963, 503], [2969, 470], [2997, 285]], "atoms_Å": "Ti 0.000 0.000 0.000; C -0.884 -2.325 -1.374; N -0.572 -1.799 -0.067; C -0.726 -2.768 0.982; H -0.226 -3.166 -1.637; H -0.770 -1.562 -2.153; H -1.920 -2.690 -1.425; H -1.755 -3.152 1.029; H -0.482 -2.326 1.948; H -0.066 -3.635 0.829; C -2.563 0.908 -1.297; N -1.344 1.219 -0.599; C -1.232 2.622 -0.295; H -2.633 1.441 -2.256; H -3.447 1.188 -0.704; H -2.629 -0.159 -1.512; H -0.334 2.825 0.294; H -1.182 3.239 -1.206; H -2.093 2.979 0.289; C 2.566 -0.911 -1.224; N 1.659 0.176 -0.951; C 2.221 1.451 -1.318; H 2.843 -0.952 -2.288; H 2.114 -1.866 -0.954; H 3.503 -0.808 -0.656; H 1.516 2.262 -1.120; H 3.142 1.663 -0.757; H 2.478 1.493 -2.387; C -0.674 0.715 2.720; N 0.402 0.416 1.808; C 1.693 0.498 2.434; H -1.639 0.666 2.211; H -0.702 0.004 3.558; H -0.573 1.722 3.151; H 1.785 -0.215 3.265; H 2.482 0.280 1.713; H 1.879 1.500 2.849; C -0.145 1.502 -4.168; N 0.116 0.134 -3.790; C 0.836 -0.604 -4.800; H -0.854 1.531 -5.001; H -0.593 2.032 -3.327; H 0.757 2.054 -4.482; H 0.625 0.120 -2.913; H 1.054 -1.611 -4.439; H 0.220 -0.700 -5.698; H 1.787 -0.133 -5.101"}}, {"species": "Ti(NMe2)4", "name": "tetrakis(dimethylamido)titanium (TDMAT)", "formula": "C8H24N4Ti", "spin": "singlet", "starts_relaxed": {"by the learned potential": 32, "by DFT, until clearly higher": 1}, "in_PBE0-D3(BJ)": {"bonds_to_the_centre": [{"ligand": "NMe2", "count": 4, "distances_Å": {"Ti–N": 1.903}, "bond_order": 0.95, "relaxed_force_constant_N_per_m": 297, "ligand's_intrinsic_charge_e": -0.33}], "angles_degrees": {"N–Ti–N": [109, 110]}, "centre's_charge_e": {"intrinsic": 1.33, "Bader": 2.12}, "dipole_moment_D": 0.01, "highest_filled_level_eV": -5.78, "orbital_gap_eV": 5.34, "zero_point_energy_kJ_per_mol": 855.4, "entropy_at_298_K_J_per_mol_K": 607, "strongest_harmonic_infrared_bands_[cm⁻¹,km/mol]": [[601, 274], [993, 619], [1292, 217], [2964, 1028], [2997, 401]], "atoms_Å": "Ti 0.000 0.000 0.000; C -1.361 -0.550 -2.479; N -1.520 -0.034 -1.143; C -2.874 0.354 -0.856; H -2.006 -1.423 -2.659; H -1.615 0.203 -3.240; H -0.328 -0.861 -2.655; H -3.223 1.143 -1.538; H -2.958 0.728 0.165; H -3.569 -0.493 -0.962; C 0.162 -2.879 -0.083; N 0.926 -1.658 -0.118; C 2.335 -1.890 -0.283; H 0.453 -3.517 0.764; H -0.906 -2.666 0.014; H 0.300 -3.472 -0.999; H 2.879 -0.946 -0.318; H 2.549 -2.435 -1.215; H 2.746 -2.490 0.542; C 1.137 2.187 -1.745; N 1.159 1.412 -0.535; C 2.191 1.835 0.377; H 0.338 1.847 -2.404; H 2.087 2.108 -2.294; H 0.972 3.255 -1.540; H 2.161 1.245 1.298; H 3.194 1.717 -0.060; H 2.080 2.893 0.657; C -0.596 -0.659 2.886; N -0.565 0.277 1.796; C -0.994 1.596 2.184; H -0.255 -1.642 2.559; H 0.053 -0.338 3.715; H -1.610 -0.770 3.296; H -0.932 2.290 1.341; H -2.036 1.597 2.539; H -0.374 2.004 2.996"}}, {"species": "HNMe2", "name": "dimethylamine", "formula": "C2H7N", "smiles": "CNC", "spin": "singlet"}], "notes_on_the_results": {"remarks": ["In the lowest form found, NHMe2 is only loosely held, over 1.3 times the sum of the covalent radii from the centre."]}, "run_times": ["search over shapes, conformers and spins, with the learned potential OrbMol-v2, 3 runs (10 to 47 atoms): 16 to 1,027 s each on 4 vCPUs (AMD EPYC).", "PBE0-D3(BJ) relaxations and vibrations, in the DFT code, 2 runs (37 to 47 atoms): 271 to 1,344 s each on 16 vCPUs (AMD EPYC).", "single points in four functionals, with PBE0's charges and bond orders, in the DFT code, 2 runs (37 to 47 atoms): 185 to 548 s each on 16 vCPUs (AMD EPYC).", "PBE0-D3(BJ) relaxations and vibrations, in the DFT code (10 atoms): 17 s on 4 vCPUs (AMD EPYC).", "single points in four functionals, with PBE0's charges and bond orders, in the DFT code (10 atoms): 28 s on 4 vCPUs (AMD EPYC).", "CCSD(T) in a triple-zeta basis, and MP2 in a quadruple-zeta one, in the DFT code (47 atoms): 242 s on one H200.", "CCSD(T) in a triple-zeta basis, and MP2 in a quadruple-zeta one, in the DFT code (37 atoms): 105 s on one H100.", "CCSD(T) in a triple-zeta basis, and MP2 in a quadruple-zeta one, in the DFT code (10 atoms): 11 s on 8 vCPUs (AMD EPYC).", "PBE0-D3(BJ) single points of the two unrelaxed fragments, in the DFT code (37 atoms): 27 s on 16 vCPUs (AMD EPYC)."]}